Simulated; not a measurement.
{"formula": "CdAl2Te4", "space_group": "I-4", "property": "infrared spectrum", "method": {"name": "r²SCAN+rVV10, from the harmonic vibrations at Γ and the Born charges, with the response to a field in r²SCAN", "program": "dft", "known_error": "In our tests of r²SCAN on 200 measured infrared and Raman lines of 41 crystals, half of the frequencies were within 1.6% and nine in ten within 7%, soft ones worst, but no intensity was compared with a measurement."}, "notes": ["By symmetry, the optical modes are 3A, seen in Raman spectra alone; and 5B + 5E, seen in both Raman and infrared spectra.", "Only a few kinds of bond are examined in naming a mode's motion, so it may also stretch others.", "The lines are at their harmonic, transverse frequencies. Stability away from Γ wasn't calculated. Intensities are areas, averaged over directions and for a mole of the formula as it's written. A relative one has the largest as 100, and is null where symmetry forbids the line. Brackets give the direction of the field that is absorbed. Only the main shares of the kinetic energy are given.", "The values leave out spin–orbit coupling.", "The remaining notes are on the crystal's structure and ground state.", "The gap in r²SCAN+rVV10 is typically 20 to 30% too narrow, by our tests.", "With spin–orbit coupling a gap in r²SCAN+rVV10 is usually too narrow, so it needn't be nearer the real one than the gap without."], "caution": "Some of these results are doubtful; see the notes after them.", "structure": {"cell": {"a": 6.193, "c": 11.782}, "sites": [["Cd", "2a", 0, 0, 0], ["Al", "2b", 0, 0, 0.5], ["Al", "2c", 0, 0.5, 0.25], ["Te", "8g", 0.2261, 0.2455, 0.6378]], "relaxed_in": "r²SCAN+rVV10", "starting_structure": "a calculated one from the Materials Project"}, "values": {"infrared_active_lines": 10, "strongest_line_cm-1": 289, "its_intensity_km_per_mol": 494, "total_intensity_km_per_mol": 1723, "highest_polar_longitudinal_frequency_cm-1": 338, "lines": [{"frequency_cm-1": 53, "symmetry": "E (⊥ c)", "relative_intensity": 3, "raman_active": true, "kinetic_energy": "Te 66%, Cd 31%"}, {"frequency_cm-1": 67, "symmetry": "B (∥ c)", "relative_intensity": 0, "raman_active": true, "kinetic_energy": "Te 47%, Cd 45%"}, {"frequency_cm-1": 86, "symmetry": "E (⊥ c)", "relative_intensity": 0, "raman_active": true, "kinetic_energy": "Te 84%"}, {"frequency_cm-1": 96, "symmetry": "B (∥ c)", "relative_intensity": 1, "raman_active": true, "kinetic_energy": "Te 92%"}, {"frequency_cm-1": 102, "symmetry": "A", "relative_intensity": null, "raman_active": true, "kinetic_energy": "Te 100%"}, {"frequency_cm-1": 131, "symmetry": "A", "relative_intensity": null, "raman_active": true, "kinetic_energy": "Te 100%"}, {"frequency_cm-1": 141, "symmetry": "E (⊥ c)", "relative_intensity": 27, "raman_active": true, "kinetic_energy": "Te 51%, Cd 48%"}, {"frequency_cm-1": 146, "symmetry": "A", "relative_intensity": null, "raman_active": true, "kinetic_energy": "Te 100%"}, {"frequency_cm-1": 155, "symmetry": "B (∥ c)", "relative_intensity": 13, "raman_active": true, "kinetic_energy": "Te 62%, Cd 37%"}, {"frequency_cm-1": 265, "symmetry": "B (∥ c)", "relative_intensity": 87, "raman_active": true, "kinetic_energy": "Al 84%, Te 16%", "motion": "stretches Al–Te"}, {"frequency_cm-1": 289, "symmetry": "E (⊥ c)", "relative_intensity": 100, "raman_active": true, "kinetic_energy": "Al 86%", "motion": "stretches Al–Te"}, {"frequency_cm-1": 321, "symmetry": "E (⊥ c)", "relative_intensity": 97, "raman_active": true, "kinetic_energy": "Al 91%", "motion": "stretches Al–Te"}, {"frequency_cm-1": 331, "symmetry": "B (∥ c)", "relative_intensity": 21, "raman_active": true, "kinetic_energy": "Al 91%", "motion": "stretches Al–Te"}]}, "ground_state": {"method": "r²SCAN+rVV10", "program": "dft", "energy_above_hull_meV_per_atom": 0, "magnetic_order": "none"}, "notes_on_the_results": {"notes": ["The second strongest line, at 321 cm⁻¹, is 97% as strong as the strongest, so a small error could make them change places.", "The Born charges, as means over directions and each element's atoms, are 2.20 for Cd, 2.41 for Al and −1.75 for Te. A line's dipole needn't follow from the mean Born charges, since their principal values run from −2.31 to −0.92 for Te."]}, "run_times": {"this_property": ["r²SCAN+rVV10 finite-difference Γ-point phonons with their ground state (7 atoms, 75 k-points): 1.8 min on 4 vCPUs (Intel Xeon 6975P-C).", "r²SCAN DFPT permittivity and Born charges with their ground state (7 atoms, 75 k-points, 7×7×7 k-mesh for the density and further k-points of its own for the field's response): 80 s on 4 vCPUs (AMD EPYC 9R45).", "Together these used 13 vCPU-minutes."]}}